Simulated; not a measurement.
{"formula": "Mg3Al2Si3O12", "space_group": "Ia-3d", "property": "the electronic and static permittivities, Born charges and optical vibrations at Γ", "method": {"name": "the dielectric response, starting from the crystal as relaxed in r²SCAN+D3", "program": "our DFT code", "run_in": "r²SCAN+D3", "as_run": ["Our DFT code calculated the response to a field and the vibrations at Γ by perturbation theory in r²SCAN+D3, for the relaxed crystal."], "by_quantity": ["birefringence: r²SCAN+D3, of the electrons alone, at long wavelengths; in size", "refractive index: r²SCAN+D3, of the electrons alone, at long wavelengths"], "in_general": "Perturbation theory gives the electronic permittivity and, except in most magnets, the Born charges. Where it can't take the ground state's functional, another stands in. Harmonic vibrations give the ions' part. Against measurements, r²SCAN's electronic permittivity was typically 5% off (HSE06's 2%), at worst 31% high or 66% low, and the top frequency 3%. Across 120 crystals, r²SCAN's static permittivity was typically 4% off below 20, and 21% above. Our DFT code gives the electrons' response and force constants. A repeat uses VASP. Our own scripts take slopes where runs give only forces or Berry phases, impose symmetry and sum rules, find the modes, and apply Gonze and Lee's formulas."}, "notes": ["Our DFT code calculated the response to a field and the vibrations at Γ by perturbation theory in r²SCAN+D3, for the relaxed crystal."], "values": {"electronic_permittivity": 2.91, "static_permittivity": 12.2, "refractive_index": 1.707, "birefringence": 0, "lowest_optical_vibration_at_Γ_in_cm⁻¹": 132, "highest_vibration_at_Γ_without_the_longitudinal_shift_in_cm⁻¹": 1077, "highest_vibration_at_Γ_with_the_longitudinal_shift_in_cm⁻¹": 1077}, "structure": {"cell": {"a": 11.409}, "sites": [["Mg", "24c", 0.125, 0, 0.25], ["Al", "16a", 0, 0, 0], ["Si", "24d", 0.375, 0, 0.25], ["O", "96h", 0.0329, 0.5511, 0.3468]], "relaxed_in": "r²SCAN+D3", "starting_structure": "a measured one from the Crystallography Open Database"}, "notes_on_the_results": {"notes": ["Electronic permittivity ε∞, with the ions held: 2.91. Well below the gap and above the vibrations, the mean gives a refractive index of 1.707.", "Born charges in e, as means over directions: Mg +2.25 (principal values +1.97, +2.39 and +2.40), Al +3.10 (principal values +2.73, +3.29 and +3.29), Si +3.08, O −1.85 (principal values −2.38, −1.61 and −1.56).", "Static permittivity, with the ions free and the cell held: 12.2. Of the 9.28 that the ions add to the mean, 2.80 comes from the vibration at 137 cm⁻¹ (kinetic energy 62% Mg, 20% O and 12% Al), 1.99 from that at 197 cm⁻¹ (80% Mg and 12% O) and 1.28 from that at 342 cm⁻¹ (43% Mg, 39% O and 12% Si). The polar vibrations' mean frequency, weighted by what each adds and taken over inverse squares, is 200 cm⁻¹.", "Optical vibrations at Γ, without the longitudinal shift, run from 132 to 1077 cm⁻¹, and number 237. The lowest one's kinetic energy is 79% Mg and 18% O, and the highest one's 62% O and 37% Si. With the field that a long polar wave brings, the polar vibrations reach 1066 cm⁻¹ at most, so the highest frequency is still the 1077 of one that isn't polar."]}, "run_times": {"this_calculation": ["Our DFT code, r²SCAN+D3 DFPT Γ-point phonons, permittivity and Born charges with their ground state (80 atoms, 3×3×3 k-mesh, 3×3×3 k-mesh for the density and further k-points of its own for the field's response): 2.7 min on 16 vCPUs (AMD EPYC)."]}}